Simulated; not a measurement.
{"formula": "LaRh2GeN", "space_group": "Cmcm", "property": "optical response and colour of a metal", "method": {"name": "r²SCAN", "program": "dft", "known_error": "In our tests on 21 metals, its reflectance near 633 nm missed the measured one by 4 percentage points in the median, but by 19 to 28 in copper, TiN and AuAl₂, and in an earlier test by 38 in VN."}, "notes": ["The spectrum is that of independent particles, without local fields or spin–orbit coupling. The free electrons' damping isn't calculated, but taken as 0.1 eV. The transitions between bands are smeared by 0.1 eV, and their lifetimes, which would smooth peaks and dips, are left out.", "A reflectance is a flat surface's at normal incidence, and the colour is that of its mirror reflection in daylight. They and ε are means over polarisations. The film is free-standing and has that mean ε, and the sunlight is AM1.5G. The sphere is far smaller than the wavelength, and a value for a range is a mean over photon energy.", "r²SCAN misplaces the f levels of La, so the transitions from or to them are unreliable.", "The lowest plasmon is taken as the first energy at which ε₁ rises through zero with an ε₂ under 2, or under 5 if that zero is sharp. The strongest peak of energy loss can lie far higher. Over 8 eV ε₁ often grazes zero, so the plasmon can be many eV wide, and another zero could have counted. Its energy hasn't been tested against measurement."], "structure": {"cell": {"a": 3.73, "b": 12.014, "c": 7.248}, "sites": [["La", "4c", 0, 0.4633, 0.25], ["Rh", "8f", 0, 0.1648, 0.0479], ["Ge", "4c", 0, 0.7314, 0.25], ["N", "4a", 0, 0, 0]], "relaxed_in": "r²SCAN", "starting_structure": "a calculated one from the Alexandria database"}, "values": {"unscreened_plasma_energy_of_free_electrons_eV": 3.13, "least_unscreened_plasma_energy_over_polarisations_eV": 2.92, "polarisation_of_plasmon_and_onset": "along c", "lowest_plasmon_eV": 15.2, "interband_onset_eV": null, "reflectance_percent": {"450 nm": 49, "550 nm": 50, "633 nm": 50, "650 nm": 52}, "permittivity_at_633_nm": {"ε1": -1.1, "ε2": 15}, "interband_ε2": {"0.5 eV": 84, "0.75 eV": 47, "1 eV": 30, "1.25 eV": 26, "1.5 eV": 20, "2 eV": 15, "3 eV": 9.2, "5 eV": 6.9}, "plasmonic_quality_−ε1/ε2_at_633_nm": 0.08, "colour_CIELAB": {"L*": 76, "a*": -1, "b*": 2, "C*": 2}, "sunlight_absorbed_by_an_opaque_piece_percent": 43, "daylight_through_a_10_nm_film_percent": 30, "width_of_hyperbolic_range_eV": 0.0, "absorption_of_a_small_sphere_in_water_um2_per_um3": {"400 to 700 nm": 21, "700 to 1350 nm": 6.1}, "mean_interband_ε2_from_800_to_2500_nm": 38}, "ground_state": {"method": "r²SCAN", "program": "dft", "energy_above_hull_meV_per_atom": 74, "magnetic_order": "none"}, "notes_on_the_results": {"notes": ["The free electrons' plasma energy is 3.13 eV (3.1 along a, 2.9 along b and 3.3 along c). The plasmon is given for light polarised along c, where the crystal conducts best. That polarisation's ε₁ first rises through zero at 1.49 eV, but with an ε₂ of 19 that is too damped to count as a plasmon. The lowest zero that is sharp, or has little loss, is the plasmon at 15.20 eV.", "Up to 8 eV, the mean ε₂ of the transitions between bands has a local peak of 7.1 at 4.8 eV. For light polarised along c, the ε₂ of the transitions between bands is already over 1 at 0.3 eV, the lowest energy that is looked at, so no onset is given. A clear window, in which it stays under 1 just above the plasmon, is looked for only where the plasmon lies under 5 eV.", "At 633 nm, depending on the polarisation, it reflects 50% along a, 52% along b and 49% along c, a contrast of 3 points.", "Between 0.5 and 5 eV, a small sphere of it in water absorbs with its most prominent peak at 3.80 eV, where its cross-section for each volume is 46 μm² per μm³ and ε is 0.58 + 5.2i for the polarisation that absorbs most. The sphere's plasmon needs ε₁ near −3.5 and a small ε₂.", "From 1.96 eV to 3.47 eV, ε₁ is negative for one polarisation and positive for another, and that is the widest of several such stretches. But to count as hyperbolic it has to be larger in size than ε₂ in both, and no such range is 0.05 eV wide. Within that stretch it comes nearest at 2.28 eV, where ε is −3.7 + 13i along a, −1.8 + 15i along b and 3.1 + 14i along c."]}, "run_times": {"this_property": ["r²SCAN single point with independent-particle optics (10 atoms, 400 k-points, 159 bands, k·p interpolation between the k-points): 3.3 min on 4 vCPUs (Intel Xeon)."]}}